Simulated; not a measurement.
{"formula": "W2Fe5SiB2", "space_group": "P4/mbm", "property": "altermagnetism and spin splitting", "method": {"name": "r²SCAN", "program": "dft", "known_error": "Its classing of a given order agreed with a second analysis for all 137 antiferromagnets in our tests, so it is as sure as the calculated order and structure."}, "notes": ["The values leave out spin–orbit coupling.", "The remaining notes are on the crystal's structure and ground state.", "r²SCAN puts the magnetic metals Cr, Fe and Co too low in energy beside many of their compounds, so one that has been made can seem unstable, most of all where that element is among its competing phases.", "r²SCAN can give a metal moments that are too large, or that the real one lacks, and can choose the wrong order."], "values": {"is_altermagnet": false, "largest_spin_moment_within_a_sphere_μB": 0.95, "best_other_order_less_best_altermagnet_meV_per_magnetic_atom": -4.4}, "structure": {"cell": {"a": 8.624, "c": 2.764}, "sites": [["W", "4g", 0.1781, 0.6781, 0], ["Fe", "2c", 0, 0.5, 0.5], ["Fe", "8j", 0.0627, 0.213, 0.5], ["Si", "2a", 0, 0, 0], ["B", "4g", 0.3769, 0.8769, 0]], "relaxed_in": "r²SCAN", "starting_structure": "a calculated one from the Alexandria database"}, "ground_state": {"method": "r²SCAN", "program": "dft", "energy_above_hull_meV_per_atom": 121, "magnetic_order": "antiferromagnetic"}, "notes_on_the_results": {"notes": ["In the calculated order, spins are opposed in all of the Fe1–Fe2 pairs at 2.53 Å and in all of the Fe2–Fe2 pairs at 2.71 Å. An element's sites are numbered as they come in the structure. The real crystal's pattern can be another.", "It isn't an altermagnet, since a translation takes one spin's atoms to the other's, which makes the two spins' bands the same at every k-point. Of the orders that were searched, the best altermagnet lies 4.4 meV per Fe higher. That compares the best order of each sort on the structure and k-points of the search's rougher runs, and so leaves out what each gains by relaxing."]}}